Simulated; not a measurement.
{"step": "TiCpCl3* + SiCl3* → TiCpCl2* + SiCl4*", "abbreviations": {"Cp": "cyclopentadienyl, C5H5"}, "face": "C54-TiSi₂(111)", "about": "Part of a network of reactions for the thermal atomic layer deposition of TiSi2 on itself. The slab was cut from the crystal at rev-vdW-DF2's lattice (a = 4.805, b = 8.267, c = 8.541 Å), and is 6.9 Å thick, with its lowest 42% of atoms held and Si outermost. In rev-vdW-DF2 it had the lowest surface energy of 26 endings of 9 low-index faces that aren't polar, each in its smallest cell, at chemical potentials midway between those of the film's equilibria with its two neighbouring solids. In rev-vdW-DF2's tests of this slab with Cl, CO and an adatom, a finer k-mesh than the energies' moved an energy of adsorption by up to 0.01 eV (1.1%), a wider cell (where the site was the same) by 0.006 eV (0.5%), and more held layers by 0.04 eV (3.5%), where the percentages are of those energies' mean size. The film is taken to be this form of the crystal, though it may grow in another, or be amorphous.", "method": "Plane-wave PAW DFT in our DFT code. rev-vdW-DF2 made the structures and vibrations, from starts that learned potentials proposed, and r²SCAN+rVV10, optB88-vdW and RPBE are single points on those structures. optB88-vdW is close kin to rev-vdW-DF2, so their agreement shows little, and RPBE has no dispersion, so it binds large fragments too weakly. A star marks what is adsorbed. Each fragment is alone in its cell on a clean face, where a film that grows is crowded and rough. Energies are electronic, with no zero-point energy unless they say so. The slab is Ti32Si64, with its lowest 40 atoms held, in a cell of 1.82 nm² by 25 Å, with a dipole correction. Its k-mesh is 2×2 shifted for structures and 2×2 shifted for energies, which are extrapolated from a Gaussian smearing of 0.2 eV. Each energy had a search for lower electronic states. rev-vdW-DF2's also tested for a magnet, and the other methods have spin only where it found one. Wavenumbers are with the slab held still, so by the reduced mass the stretch of a bond to one of its atoms is too low, by up to about half where that atom is much the lighter. Reactants and products are each at their lowest found, and apart, from runs that aren't among those timed here. For a metal complex that any cycle doses, a whole silane, H2, O2, O3 and N2O, that is only among the forms in which it lands from the gas. Atoms count as bonded within 1.22 times the sum of their covalent radii plus 0.1 Å, and hollows of different stacking aren't told apart.", "search": "The learned potential PET-MAD began 18 scans and 40 guesses with the bonds half made, and refined the lowest, which it also tried at 24 other places. Another learned potential climbed from 32 copies of the lowest tops. DFT tried 1 of the lowest paths, and a lower one may exist. Moves between sites and conformers are taken to be faster than the step. One calculator jumped between all these structures, which is the likely cause of any warning on its trajectory's energy.", "known_errors": ["Against 15 barriers of small molecules on Ru, Rh, Ir and NiAl, derived from measurements (three are those of functionals that match molecular beams, one of them RPBE), the mean absolute error was 0.41 eV (46% of the mean size) in rev-vdW-DF2, 0.50 (55%) in r²SCAN+rVV10, 0.35 (39%) in optB88-vdW and 0.16 (18%) in RPBE. On average rev-vdW-DF2 put the 7 from the gas 0.56 eV (77%) too low, the 5 splittings on the surface 0.29 eV (31%) too low and the 3 recombinations 0.28 eV (22%) too high. In rev-vdW-DF2, 29 differences between them of over 0.2 eV (0.87 on average) were 58% off, and 86% had the right sign. So rev-vdW-DF2 missed our pass mark (0.2 eV and 25%, with differences under 50% off and 85% right in sign). RPBE met it. Trends between faces are barely tested. No measured case had a halogen, a precursor or a large ligand, or was on Mo or a silicide.", "In all 26 whole reactions that were checked against tabulated enthalpies (of metal halides, carbonyls and RuO₄), all four methods put the way from the gaseous precursor to the film too far uphill, by a mean 1.6 to 1.9 eV a molecule (47% to 57% of the mean size). Their spread doesn't show this error, and how it's shared among the steps is unknown.", "A random 162 steps were searched again on PET-MAD alone, about three times as hard and from another seed. In rev-vdW-DF2 its top was over 0.1 eV lower (about 14% of a typical barrier) in 24, and that much higher in 11. Only 10 of the lower ones were converged saddles that lead to the products, and those were at most 0.5 eV lower.", "As a test of the program alone, VASP made r²SCAN+rVV10 single points on the same structures for 1099 steps of smaller fragments without spin. Its barriers differed from our DFT code's by a mean 0.004 eV (0.6% of their mean size), and by at most 0.03."], "outcome": "The top is a saddle that was converged on DFT's forces, with a negative curvature along its mode. DFT relaxations from its two sides gave the structures before and after it. Those could stop at 0.05 eV/Å, so either may be a shelf and no true minimum. It's the highest point of a path of several stages, not all of which DFT followed.", "top_above_the_reactants_eV": {"rev-vdW-DF2": 0.56, "r²SCAN+rVV10": 0.71, "optB88-vdW": 0.59, "RPBE": 1.38, "range": "0.82 eV, 101% of their mean size (0.15 eV without RPBE)"}, "reaction_energy_eV": {"rev-vdW-DF2": 0.44, "r²SCAN+rVV10": 0.32, "optB88-vdW": 0.46, "RPBE": 0.43, "range": "0.14 eV, 34% of their mean size (0.14 eV without RPBE)", "signs": "agree"}, "rates": {"about": "By transition-state theory, at kT/h over the highest in free energy of the top and the two sides, with no tunnelling, diffusion or count of equivalent paths. Where two fragments meet, a constant is per site, and is to be multiplied by both coverages. The adsorbate's atoms vibrate harmonically on a rigid slab, with imaginary modes and those under 50 cm⁻¹ raised to that, which understates the entropy of what is loosely bound.", "°C": [200, 300, 400], "forward": {"rev-vdW-DF2_zero_point_change_to_the_top_eV": -0.01, "rev-vdW-DF2_prefactor_over_the_top_at_300_°C_per_s": "2.6e+11", "log10_rate_constant_per_s": {"rev-vdW-DF2": [5.5, 6.6, 7.3], "r²SCAN+rVV10": [3.9, 5.2, 6.2], "optB88-vdW": [5.2, 6.3, 7.1], "RPBE": [-3.1, -0.6, 1.2], "range": [8.6, 7.2, 6.1], "range_without_RPBE": [1.6, 1.4, 1.1]}}, "backward": {"rev-vdW-DF2_zero_point_change_to_the_top_eV": -0.03, "rev-vdW-DF2_prefactor_over_the_top_at_300_°C_per_s": "5.4e+11", "log10_rate_constant_per_s": {"rev-vdW-DF2": [10.7, 10.9, 11.1], "r²SCAN+rVV10": [7.9, 8.6, 9.1], "optB88-vdW": [10.6, 10.9, 11.0], "RPBE": [2.0, 3.7, 4.9], "range": [8.7, 7.2, 6.2], "range_without_RPBE": [2.8, 2.3, 2.0]}}}, "in_rev-vdW-DF2": {"apart": {"TiCpCl3*": "no bond to the slab", "SiCl3*": "Si to 1 Si and 1 Ti", "TiCpCl2*": "Ti to 2 Si and 1 Ti; Cl to 1 Ti", "SiCl4*": "no bond to the slab"}, "along_the_path": {"before": {"eV_against_the_top_on_the_structures_mesh": -0.43, "parting_Ti1–Cl13_Å": 2.46, "forming_Cl13–Si16_Å": 3.8, "bonded": "Ti to 2 Si; Cl to 1 Ti (×2); Si to 1 Si"}, "top": {"eV_against_the_top_on_the_structures_mesh": 0.0, "parting_Ti1–Cl13_Å": 3.78, "forming_Cl13–Si16_Å": 2.27, "bonded": "Ti to 2 Si and 1 Ti; Cl to 1 Ti (×2); Si to 1 Si; Cl to 1 Si and 1 Ti"}, "after": {"eV_against_the_top_on_the_structures_mesh": -0.02, "parting_Ti1–Cl13_Å": 3.79, "forming_Cl13–Si16_Å": 2.17, "bonded": "Ti to 2 Si and 1 Ti; Cl to 1 Ti (×2); Si to 1 Si; Cl to 1 Si and 1 Ti"}}, "at_the_top": {"bonds_to_the_slab_Å": {"Ti1–Si(s)": [2.63, 2.74], "Ti1–Ti(s)": [3.32], "Cl12–Ti(s)": [2.74], "Cl13–Ti(s)": [2.74], "Si16–Si(s)": [2.38], "Cl18–Ti(s)": [2.63], "Cl18–Si(s)": [2.68]}, "own_bonds_Å": {"Ti1–C2": 2.38, "Ti1–C4": 2.38, "C2–C4": 1.42, "Ti1–C6": 2.36, "C4–C6": 1.42, "Ti1–C8": 2.35, "C6–C8": 1.42, "Ti1–C10": 2.35, "C2–C10": 1.43, "C8–C10": 1.42, "Ti1–Cl12": 2.32, "Ti1–Cl14": 2.3, "Cl13–Si16": 2.27, "Cl15–Si16": 2.08, "Si16–Cl17": 2.09, "Si16–Cl18": 2.66}, "bader_charge_e": -1.03, "bader_charges_e": {"Ti1": 1.58, "C2": -0.15, "C4": -0.12, "C6": -0.12, "C8": -0.12, "C10": -0.16, "Cl12": -0.62, "Cl13": -0.7, "Cl14": -0.61, "Cl15": -0.72, "Si16": 1.71, "Cl17": -0.73, "Cl18": -0.62}, "work_function_eV": {"clean": 4.68, "with_it": 4.81}, "d_band_centre_of_the_bonded_atoms_when_clean_eV": 1.13, "largest_move_of_a_slab_atom_Å": 0.26, "wavenumbers_cm-1": "18i 37 43 47 58 61 69 81 86 92 95 103 117 135 139 145 160 162 173 190 206 243 274 280 298 322 348 390 488 520 590 592 800 807 819 829 829 895 905 1003 1007 1050 1057 1122 1249 1353 1361 1424 1425 3126 3136 3144 3154 3164", "structure_Å": "Ti1 0.00 0.00 2.00; C2 2.18 0.31 2.92; H3 3.11 0.13 2.38; C4 1.50 -0.62 3.74; H5 1.77 -1.67 3.87; C6 0.39 0.03 4.33; H7 -0.35 -0.42 4.97; C8 0.38 1.37 3.87; H9 -0.37 2.12 4.11; C10 1.47 1.55 2.98; H11 1.73 2.47 2.45; Cl12 -0.30 -2.28 1.69; Cl13 -1.09 3.62 1.84; Cl14 -2.23 0.45 2.33; Cl15 0.31 6.09 3.43; Si16 -1.15 5.88 1.97; Cl17 -3.05 6.01 2.85; Cl18 -1.22 8.53 1.70; Ti(s) -0.62 -1.48 -0.91; Si(s) -0.34 1.08 -0.50; Si(s) 1.67 -0.30 -0.01; Ti(s) -1.14 3.46 -0.90; Si(s) -0.88 6.03 -0.39; Ti(s) -1.66 8.41 -0.89; Si(s) 0.59 9.54 0.01"}}, "notes": ["TiCpCl3* is taken as it lands from the gas, with no full bond from its Ti to the slab. A form with one may be much lower, and may be the one in which it lands on another face.", "SiCl4* is taken as it lands from the gas, with no full bond from its Si to the slab. A form with one may be much lower, and may be the one in which it lands on another face.", "Whatever has over nine atoms other than H is in a wider cell than the rest. Each energy is taken against its own cell's clean slab.", "Past the top further bonds part, to give TiCpCl2* + SiCl3* + Cl*, so the path doesn't end at the equation's products, and any backward rate follows only from detailed balance."], "run_times": ["a search for a fragment's poses with the learned potential PET-MAD (110 atoms): 641 s on 16 vCPUs (AMD EPYC).", "a search for a step's saddles with the learned potential PET-MAD (114 atoms): 1,987 s on 16 vCPUs (AMD EPYC).", "rev-vdW-DF2 search for a saddle and its ends in our DFT code, with the learned potential PET-MAD choosing the steps (114 atoms): 380 s on 16 vCPUs (AMD EPYC).", "rev-vdW-DF2 relaxation of a slab in our DFT code (96 atoms): 48 s on 16 vCPUs (AMD EPYC).", "rev-vdW-DF2 single point on a slab in our DFT code, with a search for lower electronic states, 3 runs (96 to 114 atoms): 31 to 302 s each on 16 vCPUs (AMD EPYC, Intel Xeon).", "r²SCAN+rVV10 single point on a slab in our DFT code, with a search for lower electronic states, 2 runs (96 to 114 atoms): 117 to 243 s each on 16 vCPUs (AMD EPYC, Intel Xeon).", "optB88-vdW single point on a slab in our DFT code, with a search for lower electronic states, 2 runs (96 to 114 atoms): 30 to 96 s each on 16 vCPUs (AMD EPYC).", "RPBE single point on a slab in our DFT code, with a search for lower electronic states, 2 runs (96 to 114 atoms): 22 to 45 s each on 16 vCPUs (AMD EPYC, Intel Xeon).", "searches for saddles and their ends with a learned potential, and not DFT (114 atoms): 20 s on one shared H100.", "rev-vdW-DF2 force constants of an adsorbate by finite differences in our DFT code, 3 runs (114 atoms): 623 to 2,167 s each on 16 vCPUs (AMD EPYC, Intel Xeon)."]}